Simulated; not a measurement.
{"formula": "Fe2P", "space_group": "P-62m", "property": "the elastic constants, and the bulk, shear and Young's moduli, in a hybrid", "method": {"name": "small strains in a hybrid, starting from the crystal as relaxed in r²SCANh", "program": "dft", "run_in": "r²SCANh", "as_run": ["There are no elastic constants in r²SCANh. A strained cell's energy doesn't fit a stress that is linear in the strain, as happens near an instability. That was in r²SCAN at r²SCANh's lattice, where the cells are first relaxed, so none was run in r²SCANh."], "in_general": "The crystal is strained slightly along each independent direction, in the hybrid that relaxed it and its own magnetic order. Each cell's atoms are relaxed on a coarse k-mesh, and r²SCAN's change of stress on a fine one corrects for that, except in a magnetic or correlated insulator, or where a strain nearly closes r²SCAN's gap. The moduli are Hill's means at 0 K. The DFT code relaxes the crystal and each strained cell's atoms, and gives the stresses. Our own scripts combine them and fit the constants."}, "values": {"bulk_modulus_in_GPa": null, "shear_modulus_in_GPa": null, "Young's_modulus_in_GPa": null}, "structure": {"cell": {"a": 6.064, "c": 3.372}, "sites": [["Fe", "3f", 0.4178, 0, 0], ["Fe", "3g", 0.7407, 0, 0.5], ["P", "1a", 0, 0, 0], ["P", "2d", "1/3", "2/3", 0.5]], "relaxed_in": "r²SCANh", "starting_structure": "a measured one from the Crystallography Open Database"}, "notes_on_the_results": {"notes": ["There are no elastic constants in r²SCANh. A strained cell's energy doesn't fit a stress that is linear in the strain, as happens near an instability. That was in r²SCAN at r²SCANh's lattice, where the cells are first relaxed, so none was run in r²SCANh."]}, "run_times": {"this_calculation": ["r²SCAN relaxation in a fixed cell for the elastic constants, 7 runs (18 atoms, 1,020 k-points, spin-polarised): from 31 min (7 steps) to 85 min (12 steps) on 16 vCPUs, summing to 5.8 h."]}}